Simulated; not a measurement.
{"formula": "K4Nb2S11", "space_group": "Pca2_1", "property": "each d shell's own U and V, and the gap and moments with them", "method": {"name": "linear response for U and V, starting from the crystal as relaxed in r²SCAN+rVV10", "program": "dft", "settings": {"element": "Nb"}, "run_in": "PBEsol+U+V", "as_run": ["The DFT code calculated U and V by linear response in PBEsol, without spin and with no atom moved, and repeated that until they were self-consistent."], "by_quantity": ["band gap: PBEsol with its own U and V"], "in_general": "U, the repulsion within a d shell, and V, that with the ligands' p shells, come from their occupations' response to shifted levels, self-consistently in PBEsol, on the ground state's structure and magnetic order. A U belongs to its functional and orbitals, here the 2+ ions'. Gaps missed measured ones by 0.7 eV on average. A 3d oxide's valence top can be falsely O p, as in LiCoO₂. The DFT code calculates the states, their responses and each U and V. Our own scripts take means, gaps and orbitals' shares from its outputs, and the middle of any V that it gives only as a range.", "caveats": ["U and V are calculated, but the orbitals on which they act were chosen here partly for giving gaps nearer to some measured ones, perhaps including this crystal's."]}, "notes": ["The DFT code calculated U and V by linear response in PBEsol, without spin and with no atom moved, and repeated that until they were self-consistent."], "values": {"mean_U_by_linear_response_in_eV": 3.18, "mean_V_to_the_ligands_by_linear_response_in_eV": 0.22, "band_gap_by_PBEsol+U+V_in_eV": 1.66, "largest_moment_of_an_atom_by_PBEsol+U+V_in_μB": 0, "d_share_of_the_valence-band_top_by_PBEsol+U+V_in_%": 2}, "structure": {"cell": {"a": 13.093, "b": 7.417, "c": 17.83}, "sites": [["K", "4a", 0.038, 0.2102, 0], ["K", "4a", 0.0853, 0.1824, 0.2973], ["K", "4a", 0.2121, 0.8024, 0.1504], ["K", "4a", 0.226, 0.6494, 0.8983], ["Nb", "4a", 0.0635, 0.259, 0.7453], ["Nb", "4a", 0.1211, 0.2046, 0.5562], ["S", "4a", 0.0192, 0.4737, 0.6432], ["S", "4a", 0.0221, 0.0237, 0.6498], ["S", "4a", 0.0478, 0.7609, 1.0016], ["S", "4a", 0.0608, 0.4025, 0.4502], ["S", "4a", 0.0836, 0.7463, 0.309], ["S", "4a", 0.1023, 0.5817, 0.7313], ["S", "4a", 0.1636, 0.0113, 0.8003], ["S", "4a", 0.184, 0.2559, 0.8538], ["S", "4a", 0.1904, 0.9745, 0.493], ["S", "4a", 0.2355, 0.415, 0.0725], ["S", "4a", 0.2473, 0.2347, 0.6604]], "relaxed_in": "r²SCAN+rVV10", "starting_structure": "a measured one from the Crystallography Open Database"}, "notes_on_the_results": {"notes": ["U: Nb1 3.18 and Nb2 3.19 eV. V: Nb–S 0.55 eV at 2.23 Å and 0.03 eV at 2.86 Å, with 0.02 to 0.29 eV at lengths between.", "Raising the d levels of one Nb atom drives electrons out of its shell at 0.707 per eV with the potential held, and at 0.210 once the other electrons have responded. U is roughly the difference of those two rates' reciprocals.", "Occupations of the natural d orbitals, out of 1: Nb1, 3.45 electrons, 0.39 × 3, 0.28, 0.27 of each spin; Nb2, 3.46 electrons, 0.39 × 3, 0.29, 0.27 of each spin.", "Band gap: U and V give 1.66 eV, the same U alone gives 1.57 eV, and plain PBEsol gives 1.33 eV.", "Within 0.3 eV of the k-mesh's band edges, the valence band is 94% S p, and the conduction band 42% Nb d, 40% S p and 17% other orbitals. Here d is counted on the 2+ ions' orbitals, and the other orbitals are all the rest, such as s bands and the other cations' empty shells."]}, "run_times": {"this_calculation": ["PBEsol+U+V self-consistent Hubbard parameters by DFPT with ground states and bands (68 atoms, 2 k-points, 2-point q-mesh): 34 min on 60 vCPUs (AMD EPYC)."]}}